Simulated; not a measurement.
{"formula": "Ba6Mg5Zn", "space_group": "Cmmm", "property": "orbital make-up of the electronic states", "method": {"name": "r²SCAN, with Löwdin's projections of the states", "program": "our DFT code", "known_error": "In our tests on 61 crystals, our DFT code and VASP agreed within 0.05 eV on a centre and 1 point on a share nine times in ten, but another choice of orbitals often changes a share by 10 to 60% of itself, and typically moves a centre by 0.1 eV, or by 0.3 for an early metal's d and 0.7 for a metal's p."}, "notes": ["Our DFT code projects the states on free atoms' orbitals, made orthogonal by Löwdin's method, and our own script averages over energy, so counts and shares are approximate.", "A shell's centre is the mean energy of the middle 80% of its filled states, over all its element's atoms, and its marks are the means around their 10% and 90% points. Its count includes its share of the bonds, so a formally empty shell has one too.", "In our tests against measurement (in arXiv:1505.05245 and arXiv:2007.11150), r²SCAN put the d states of Zn and Cd 1.6 to 3.2 eV too high.", "Energies are from the Fermi level, and states are counted down to −17 eV. A shell may have gaps between its marks, so its centre is a mean and needn't be a level. Weight in a distant band can pull a mark far out, and the centre too.", "Densities of states are of both spins, and are converged to about 5%, except beside narrow peaks and in dips. Those at the Fermi level are averaged over about 0.1 eV, so beside a steep edge they take in its tail.", "The rest of the states lies in shells that aren't named, such as most elements' outer s, or in no orbital, as between the atoms. Most metals' empty p shells aren't projected on, so their neighbours' counts and shares take in part of that weight.", "The empty d shell of Ba is projected on for the shares, and not for the counts.", "The d shell of Ba is wide enough to take in part of the neighbours' states, so its weight at the Fermi level can be too high.", "These states are calculated without spin–orbit coupling, which would split Ba 5p."], "values": {"filled_shells": {"Ba 5p": {"electrons_per_atom": 6.0, "centre_eV": -14.23, "lower_mark_eV": -14.4, "upper_mark_eV": -14.1}, "Zn 3d": {"electrons_per_atom": 10.0, "centre_eV": -7.15, "lower_mark_eV": -7.2, "upper_mark_eV": -7.1}}, "states_at_the_fermi_level_per_eV_per_atom": 0.81, "mean_states_per_eV_per_atom_in_ranges_from_the_fermi_level": {"−1.5 to 0 eV": 0.66, "−0.3 to 0 eV": 0.95, "0 to 0.3 eV": 0.75, "0 to 1.5 eV": 0.76}, "shares_at_the_fermi_level_percent": {"Ba 5d": 66, "the rest": 34}, "states_at_the_fermi_level_per_eV_per_atom_of_its_element": {"Ba 5d": 1.06, "Zn 3d": 0.004}}, "structure": {"cell": {"a": 6.093, "b": 18.324, "c": 8.71}, "sites": [["Ba", "4k", 0, 0, 0.2634], ["Ba", "8n", 0, 0.3399, 0.2564], ["Mg", "2b", 0.5, 0, 0], ["Mg", "4i", 0, 0.1696, 0], ["Mg", "4j", 0, 0.1762, 0.5], ["Zn", "2c", 0.5, 0, 0.5]], "relaxed_in": "r²SCAN", "starting_structure": "a calculated one from the Alexandria database"}, "ground_state": {"method": "r²SCAN", "program": "our DFT code", "energy_above_hull_meV_per_atom": 37, "magnetic_order": "none"}, "notes_on_the_results": {"notes": ["Within 1.5 eV of the Fermi level the density of states, per eV and atom and averaged over about 0.1 eV, is highest (1.26) at −0.40 eV. It stays above half of that from −0.78 to +0.93 eV. Within 1.5 eV of the Fermi level it is lowest (0.15) at the lower end of that range."]}, "run_times": {"this_property": ["Our DFT code, r²SCAN single point with density of states, 2 runs (12 atoms, 144 k-points, 1,152-point k-mesh for the density of states): 59 to 62 s each on 16 vCPUs (AMD EPYC).", "Of these, the runs added for the analysis of the shells (methods run: r²SCAN) used 17 vCPU-minutes.", "Of these, the runs added for the analysis of the Fermi level (methods run: r²SCAN) used 16 vCPU-minutes.", "A calculation may also rest on runs that weren't added for it."]}}